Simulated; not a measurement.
{"series": "Guests making the same hops into vacancies of amorphous Co₅₀Ti₅₀: hop 3, between sites of Co", "what_changes": "the guest", "about": "These values are gathered from the members' own records, and the series may have further members that aren't given here. A pair of members is compared in the methods that have both. The methods disagree on it if two put it in opposite orders, each by more than any stated margin, and it's otherwise too close to tell if one is within that margin. Signs are counted likewise. A percentage is null where the mean size is within the margin. Agreement between methods doesn't show that they're right.", "quantities": [{"quantity": "the energy of putting the guest on that site, against both elements, in eV", "methods_and_checks": ["Plane-wave PAW DFT, on paths that a learned potential proposed, in cells of 100 to 120 atoms that learned potentials quenched. The other methods are single points on them, and PBEsol's and RPBE's are scaled to their own volumes. This missed its check. In 14 cases in glasses of metals alone, changes between guests in the main method's mean activation over the host's own atom were set against those in measured activation energies of diffusion (Hahn et al., 1987; Dörner and Mehrer, 1991; Sharma et al., 1994; Faupel et al., 2003). They were off by a mean of 0.28 eV, or 99% of their measured size, and 3 of the 6 over 0.3 eV had the right sign. No barrier, binding, substitution energy or vacancy's energy was checked by itself. Sites differ, and one guest's barriers in one host scatter by a median 60% of their mean."], "members": [{"member": "Li"}, {"member": "Be"}, {"member": "B"}, {"member": "Na"}, {"member": "Mg"}, {"member": "Al"}, {"member": "Si"}, {"member": "K"}, {"member": "Ti"}, {"member": "V"}, {"member": "Cr"}, {"member": "Mn"}, {"member": "Fe"}, {"member": "Cu"}, {"member": "Zn"}, {"member": "Ga"}, {"member": "Ge"}, {"member": "Y"}, {"member": "Zr"}, {"member": "Mo"}, {"member": "Ru"}, {"member": "Rh"}, {"member": "Pd"}, {"member": "Ag"}, {"member": "Sn"}, {"member": "Sb"}, {"member": "La"}, {"member": "Hf"}, {"member": "Ta"}, {"member": "W"}, {"member": "Re"}, {"member": "Ir"}, {"member": "Pt"}, {"member": "Au"}, {"member": "Bi"}]}, {"quantity": "the guest's binding to the vacancy, positive where they attract, in eV", "methods_and_checks": ["Plane-wave PAW DFT, on paths that a learned potential proposed, in cells of 100 to 120 atoms that learned potentials quenched. The other methods are single points on them, and PBEsol's and RPBE's are scaled to their own volumes. This missed its check. In 14 cases in glasses of metals alone, changes between guests in the main method's mean activation over the host's own atom were set against those in measured activation energies of diffusion (Hahn et al., 1987; Dörner and Mehrer, 1991; Sharma et al., 1994; Faupel et al., 2003). They were off by a mean of 0.28 eV, or 99% of their measured size, and 3 of the 6 over 0.3 eV had the right sign. No barrier, binding, substitution energy or vacancy's energy was checked by itself. Sites differ, and one guest's barriers in one host scatter by a median 60% of their mean."], "members": [{"member": "Li"}, {"member": "Be"}, {"member": "B"}, {"member": "Na"}, {"member": "Mg"}, {"member": "Al"}, {"member": "Si"}, {"member": "K"}, {"member": "Ti"}, {"member": "V"}, {"member": "Cr"}, {"member": "Mn"}, {"member": "Fe"}, {"member": "Cu"}, {"member": "Zn"}, {"member": "Ga"}, {"member": "Ge"}, {"member": "Y"}, {"member": "Zr"}, {"member": "Mo"}, {"member": "Ru"}, {"member": "Rh"}, {"member": "Pd"}, {"member": "Ag"}, {"member": "Sn"}, {"member": "Sb"}, {"member": "La"}, {"member": "Hf"}, {"member": "Ta"}, {"member": "W"}, {"member": "Re"}, {"member": "Ir"}, {"member": "Pt"}, {"member": "Au"}, {"member": "Bi"}]}, {"quantity": "the hop's barrier, in eV", "methods_and_checks": ["Plane-wave PAW DFT, on paths that a learned potential proposed, in cells of 100 to 120 atoms that learned potentials quenched. The other methods are single points on them, and PBEsol's and RPBE's are scaled to their own volumes. This missed its check. In 14 cases in glasses of metals alone, changes between guests in the main method's mean activation over the host's own atom were set against those in measured activation energies of diffusion (Hahn et al., 1987; Dörner and Mehrer, 1991; Sharma et al., 1994; Faupel et al., 2003). They were off by a mean of 0.28 eV, or 99% of their measured size, and 3 of the 6 over 0.3 eV had the right sign. No barrier, binding, substitution energy or vacancy's energy was checked by itself. Sites differ, and one guest's barriers in one host scatter by a median 60% of their mean."], "members": [{"member": "Li"}, {"member": "Be"}, {"member": "B"}, {"member": "Na"}, {"member": "Mg"}, {"member": "Al"}, {"member": "Si"}, {"member": "K"}, {"member": "Ti"}, {"member": "V"}, {"member": "Cr"}, {"member": "Mn"}, {"member": "Fe"}, {"member": "Co"}, {"member": "Cu"}, {"member": "Zn"}, {"member": "Ga"}, {"member": "Ge"}, {"member": "Y"}, {"member": "Zr"}, {"member": "Mo"}, {"member": "Ru"}, {"member": "Rh"}, {"member": "Pd"}, {"member": "Ag"}, {"member": "Sn"}, {"member": "Sb"}, {"member": "La"}, {"member": "Hf"}, {"member": "Ta"}, {"member": "W"}, {"member": "Re"}, {"member": "Ir"}, {"member": "Pt"}, {"member": "Au"}, {"member": "Bi"}]}, {"quantity": "the energy of forming the vacancy beside the guest and making the hop, over that for the host's own atom, in eV", "methods_and_checks": ["Plane-wave PAW DFT, on paths that a learned potential proposed, in cells of 100 to 120 atoms that learned potentials quenched. The other methods are single points on them, and PBEsol's and RPBE's are scaled to their own volumes. This missed its check. In 14 cases in glasses of metals alone, changes between guests in the main method's mean activation over the host's own atom were set against those in measured activation energies of diffusion (Hahn et al., 1987; Dörner and Mehrer, 1991; Sharma et al., 1994; Faupel et al., 2003). They were off by a mean of 0.28 eV, or 99% of their measured size, and 3 of the 6 over 0.3 eV had the right sign. No barrier, binding, substitution energy or vacancy's energy was checked by itself. Sites differ, and one guest's barriers in one host scatter by a median 60% of their mean."], "members": [{"member": "Li"}, {"member": "Be"}, {"member": "B"}, {"member": "Na"}, {"member": "Mg"}, {"member": "Al"}, {"member": "Si"}, {"member": "K"}, {"member": "Ti"}, {"member": "V"}, {"member": "Cr"}, {"member": "Mn"}, {"member": "Fe"}, {"member": "Cu"}, {"member": "Zn"}, {"member": "Ga"}, {"member": "Ge"}, {"member": "Y"}, {"member": "Zr"}, {"member": "Mo"}, {"member": "Ru"}, {"member": "Rh"}, {"member": "Pd"}, {"member": "Ag"}, {"member": "Sn"}, {"member": "Sb"}, {"member": "La"}, {"member": "Hf"}, {"member": "Ta"}, {"member": "W"}, {"member": "Re"}, {"member": "Ir"}, {"member": "Pt"}, {"member": "Au"}, {"member": "Bi"}]}]}